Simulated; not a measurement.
{"formula": "Li2WBr6", "space_group": "R-3", "property": "refractive index and optical absorption", "method": {"name": "r²SCAN+U+rVV10 by independent particles, moved to HSE06's gap, without excitons, local fields, phonons or spin–orbit coupling", "program": "dft", "known_error": "We have no test on magnets, and in our tests on 54 other crystals with direct gaps over 1.2 eV, it missed the refractive index measured below the gap by 3% on average."}, "notes": ["In a magnet one shift for all transitions is crude, and those within an ion's own shell, which colour many such crystals, are missing. Local fields would lower the index and the absorption most for light polarised perpendicular to its layers. In our tests on four layered semiconductors, that index less the one within the layers was 0.2 to 0.6 too high, so a large birefringence may be half the real one, and a small one many times too small or of the wrong sign. If p, d or f levels of W form a band edge, spin–orbit coupling mixes them, which can brighten a weak or forbidden transition, though not one that parity forbids.", "Spin–orbit coupling, which is left out, may change the gap and this spectrum.", "The onsets share the error of HSE06's gap. In our one test on a magnet of a 4d or 5d metal HSE06's gap was about 2 eV wider than the measured one, and in 44 magnetic insulators of 3d metals it missed by 0.7 eV on average.", "Coordinates of k are in the reciprocal axes of the conventional cell.", "The remaining notes are on the crystal's structure and ground state.", "The magnetic orders were compared without spin–orbit coupling, which is strong on W, and can change which is lowest.", "r²SCAN+U+rVV10 can choose the wrong magnetic order, or give one to a crystal that really has none."], "caution": "The crystal's structure or ground state is in some doubt; see the notes after the results.", "structure": {"cell": {"a": 6.597, "c": 18.393}, "sites": [["Li", "6c", 0, 0, 0.3323], ["W", "3a", 0, 0, 0], ["Br", "18f", 0.0027, 0.3183, 0.0804]], "relaxed_in": "r²SCAN+U+rVV10 (U = 3 eV on W)", "starting_structure": "a calculated one, made by putting other elements into a structure from the Materials Project or the Crystallography Open Database and relaxing it with the learned potential PET-OMat"}, "values": {"refractive_index_at_long_wavelengths": 2.18, "electronic_permittivity": 4.75, "refractive_index_at_589_nm": 2.28, "refractive_index_at_589_nm_by_polarisation": {"across c": 2.32, "along c": 2.19}, "birefringence_at_long_wavelengths": 0.013, "birefringence_at_589_nm": 0.135, "abbe_number": null, "onset_of_direct_absorption_at_1_per_μm_eV": 1.26, "onset_above_band_gap_eV": 0.28, "onset_of_direct_absorption_at_10_per_μm_eV": 3.09, "direct_absorption_at_589_nm_per_μm": 5.0, "efficiency_of_an_ideal_solar_cell_0.5_μm_thick_by_direct_absorption_percent": 22.4}, "ground_state": {"method": "r²SCAN+U+rVV10", "program": "dft", "energy_above_hull_meV_per_atom": 0, "magnetic_order": "ferromagnetic", "kind_of_order_is_decided_in_this_method": false}, "notes_on_the_results": {"notes": ["Every transition is moved down by 0.22 eV, which makes the least direct gap 1.25 eV, as in HSE06. The band gap in HSE06 is 0.98 eV, and without phonons nothing is absorbed between the two.", "The transition across r²SCAN+U+rVV10's least direct gap, at a point near k = (0.45, −0.01, 0.17), is weak: its Kane energy 2|p|²/m is 0.06 eV, as a mean over polarisations (0.00 across c and 0.17 along c). No transition at that point up to 3.0 eV higher has a mean Kane energy of 1 eV.", "The polarisations' onsets lie close together: their spread, from where one reaches 1 per μm to where all do, is 0.05 eV.", "Up to 8 eV, the mean ε₂, smoothed by 0.1 eV, has peaks of 1.1 at 2.2 eV, 1.4 at 3.2 eV, 3.8 at 5.0 eV and 3.5 at 6.7 eV.", "Light of 589 nm lies above the direct gap, so the index there is the real part of a complex one, which we haven't tested and which can change fast with the wavelength. The mean index doesn't rise from 656 nm to 486, where it is 2.25 and 2.18, so it has no Abbe number.", "Sunlight (AM1.5G) offers 49.4 mA/cm² above the band gap of 0.98 eV, of which a film 500 nm thick on a mirror, with no reflection at its front, absorbs 35.7 by direct transitions. With only the radiative loss of a perfect absorber with that gap, a film's efficiency would be 22.4%.", "The remaining notes are on the crystal's structure and ground state.", "The magnetic order is undecided, since the lowest states are too close to rank with confidence.", "The gap depends on the order: in r²SCAN+U+rVV10 and on the same k-points, another state, with opposed spins and no net moment, has a gap that is 0.26 eV wider.", "The gap in r²SCAN+U+rVV10 may be too narrow, but a U on Mo or W can also open a gap in a crystal that is really a metal."]}, "run_times": {"this_property": ["HSE06 single point with band energies, 2 runs (9 atoms, 50 k-points, bands at 4 k-points, spin-polarised): 30 to 61 s each on 16 vCPUs (Intel Xeon).", "PBEsol+U single point, 2 runs (9 atoms, 16 k-points, spin-polarised): 6 to 8 s each on 4 vCPUs (Intel Xeon).", "PBEsol+U search for the lowest filling of the orbitals (9 atoms, 16 k-points, spin-polarised, light settings): 22 s on 4 vCPUs (Intel Xeon).", "r²SCAN+U+rVV10 single point with independent-particle optics (9 atoms, 200 k-points, 80 bands, k·p interpolation between the k-points, spin-polarised): 20 s on 16 vCPUs (Intel Xeon).", "r²SCAN+U+rVV10 single point with independent-particle optics (9 atoms, 200 k-points, 1 k-point for the optics, 20 empty bands, spin-polarised): 18 s on 16 vCPUs (Intel Xeon).", "Together these used 37 vCPU-minutes."]}}